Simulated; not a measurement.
{"formula": "Ba2B10O17", "space_group": "P-1", "property": "relaxed structure and ground state", "method": {"name": "SCAN", "program": "VASP 6.6.1", "in_general": "The crystal is relaxed with density functional theory in VASP, a plane-wave PAW code, using SCAN, a meta-GGA functional, with spin. DFT starts from a learned potential's guess (PET-MAD or PET-OMat) where that lies near the starting structure, and from the starting structure too where the guess goes far. A few collinear magnetic orders are tried wherever a moment survives, and the relaxation keeps the starting symmetry unless such an order lowers it. All this is at 0 K, for perfectly ordered crystals, without zero-point energy, spin–orbit coupling, a Hubbard U or long-range dispersion forces. VASP gives the energies, forces and stresses, and our own optimiser moves the atoms and the cell, with the stress corrected for the finite cutoff."}, "values": {"volume_Å3_per_atom": 10.63, "density_g_per_cm3": 3.53, "formation_energy_eV_per_atom": -2.797, "band_gap_eV": 6.5, "least_direct_gap_eV": 6.61, "magnetic_order": "none"}, "structure": {"cell": {"a": 6.714, "b": 9.851, "c": 10.004, "alpha": 76.73, "beta": 83.41, "gamma": 73.46}, "sites": [["Ba", "2i", 0.2264, 0.4763, 0.2022], ["Ba", "2i", 0.2497, 0.0198, 0.2779], ["B", "2i", 0.0153, 0.7686, 0.4733], ["B", "2i", 0.1424, 0.2515, 0.9821], ["B", "2i", 0.2069, 0.7045, 0.8829], ["B", "2i", 0.2341, 0.5056, 0.5281], ["B", "2i", 0.2475, 0.1095, 0.6987], ["B", "2i", 0.2615, 0.9931, 0.954], ["B", "2i", 0.2766, 0.8011, 0.6296], ["B", "2i", 0.3016, 0.389, 0.7803], ["B", "2i", 0.3548, 0.2451, 0.475], ["B", "2i", 0.4898, 0.7311, 0.0159], ["O", "2i", 0.0518, 0.1334, 0.6613], ["O", "2i", 0.0523, 0.659, 0.9647], ["O", "2i", 0.1265, 0.1018, 0.0083], ["O", "2i", 0.1172, 0.6243, 0.4456], ["O", "2i", 0.1568, 0.3158, 0.8346], ["O", "2i", 0.1584, 0.7818, 0.7527], ["O", "2i", 0.1632, 0.2308, 0.4291], ["O", "2i", 0.1726, 0.829, 0.5135], ["O", "2i", 0.2463, 0.499, 0.6661], ["O", "2i", 0.3138, 0.2564, 0.0537], ["O", "2i", 0.3242, 0.0124, 0.8171], ["O", "2i", 0.3463, 0.8675, 0.0421], ["O", "2i", 0.3452, 0.3974, 0.465], ["O", "2i", 0.396, 0.1617, 0.6147], ["O", "2i", 0.4008, 0.663, 0.9299], ["O", "2i", 0.4784, 0.8035, 0.6273], ["O", "2i", 0.4774, 0.3683, 0.845]], "relaxed_in": "SCAN", "starting_structure": "a measured one from the Crystallography Open Database", "before_relaxation": {"space_group": "P-1", "cell": {"a": 6.713, "b": 9.87, "c": 10, "alpha": 76.86, "beta": 83.2, "gamma": 73.33}, "sites": [["Ba", "2i", 0.2269, 0.4766, 0.2026], ["Ba", "2i", 0.2517, 0.0198, 0.2783], ["B", "2i", 0.0182, 0.7677, 0.4733], ["B", "2i", 0.1418, 0.2532, 0.9828], ["B", "2i", 0.2059, 0.7041, 0.8825], ["B", "2i", 0.2378, 0.5043, 0.5288], ["B", "2i", 0.2439, 0.1106, 0.6989], ["B", "2i", 0.2587, 0.995, 0.9553], ["B", "2i", 0.2772, 0.8027, 0.6299], ["B", "2i", 0.3035, 0.3872, 0.7813], ["B", "2i", 0.3543, 0.2433, 0.4757], ["B", "2i", 0.487, 0.7331, 0.0173], ["O", "2i", 0.0475, 0.135, 0.6623], ["O", "2i", 0.0517, 0.6559, 0.9628], ["O", "2i", 0.123, 0.1037, 0.0101], ["O", "2i", 0.1233, 0.6236, 0.4456], ["O", "2i", 0.1565, 0.3162, 0.8349], ["O", "2i", 0.157, 0.7825, 0.7529], ["O", "2i", 0.1627, 0.2303, 0.429], ["O", "2i", 0.1735, 0.8308, 0.5133], ["O", "2i", 0.248, 0.4976, 0.6664], ["O", "2i", 0.3154, 0.2558, 0.0539], ["O", "2i", 0.3202, 0.0135, 0.8183], ["O", "2i", 0.3457, 0.8702, 0.0435], ["O", "2i", 0.3471, 0.3961, 0.4653], ["O", "2i", 0.3942, 0.1611, 0.6153], ["O", "2i", 0.3974, 0.6653, 0.9311], ["O", "2i", 0.4782, 0.8061, 0.6269], ["O", "2i", 0.4793, 0.3664, 0.8446]]}}, "measured": ["Measured at an unlisted temperature: a = 6.713 Å, b = 9.870 Å, c = 10.000 Å, α = 76.86°, β = 83.20° and γ = 73.33° (Liu et al., Dalton Transactions, 2014; COD 7031260). The relaxed volume is 0.1% smaller. In the measured cell, the relaxed fractional coordinates put every atom within 0.05 Å of its measured place."], "notes_on_the_results": {"notes": ["Relaxed Ba₂B₁₀O₁₇: space group P-1, 58 atoms in the primitive cell, 10.63 Å³ per atom, 3.53 g/cm³", "Neighbours: Ba1 has 12 O at 2.71 to 3.35 Å [5 more O at 4.00 to 4.09 Å]. Ba2 has 10 O at 2.70 to 3.20 Å [1 more O at 3.50 Å]. B1, B2, B9 and B10 have 4 O at 1.44 to 1.51 Å. B3, B4, B5, B6, B7 and B8 have 3 O at 1.35 to 1.39 Å. O1, O3, O4, O5, O6, O8, O11, O12, O13, O15 and O17 have 2 B at 1.35 to 1.51 Å (120 to 137° apart) and 1 Ba at 2.71 to 3.03 Å. O2 has 2 B at 1.36 and 1.47 Å (128° apart) and 2 Ba at 2.78 and 3.35 Å. O7 and O10 have 2 B at 1.44 to 1.47 Å (119 to 122° apart) and 2 Ba at 2.74 to 3.00 Å. O9 has 2 B at 1.38 Å (135° apart) and 1 Ba at 3.26 Å. O14 has 2 B at 1.37 and 1.46 Å (122° apart) and 1 Ba at 2.70 Å. O16 has 2 B at 1.36 and 1.48 Å (126° apart) and 2 Ba at 3.15 and 3.20 Å. The shortest Ba–B distance is 3.15 Å.", "Formation energy: −2.797 eV per atom, from bcc Ba (space group Im-3m), α-rhombohedral B (space group R-3m) and O₂ molecules.", "Magnetism: no moments survive from a start with parallel spins.", "Band gap (SCAN): 6.50 eV, indirect, from the zone-boundary point k = (0.5, 0, 0) to Γ. The least direct gap is 6.61 eV, at Γ. Here k is in the reciprocal axes of the conventional cell."]}, "run_times": {"this_calculation": ["The learned potential PET-MAD, first guess at the structure, which DFT may not use (58 atoms): 33 s on 4 vCPUs (AMD EPYC).", "VASP, SCAN single point, 2 runs (58 atoms): 9.8 min (12 k-points, spin-polarised, light settings) and 20 min (40 k-points) on 16 vCPUs (AMD EPYC).", "The learned potential PET-OMat, finite-difference Hessian to precondition DFT's relaxation (58 atoms): 25 s on 4 vCPUs (Intel Xeon).", "VASP, SCAN relaxation (58 atoms, 12 k-points, 17 steps): 69 min on 16 vCPUs (AMD EPYC).", "VASP, SCAN single point with band energies (58 atoms, 18 k-points, bands at 107 k-points): 2.6 h on 16 vCPUs (AMD EPYC).", "Together these used 68 vCPU-hours."]}}